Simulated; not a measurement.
{"title": "A matched pair for the selective deposition of Mo: MoCl₅, with benzotriazole as the inhibitor, on Mo(110) and on SiO₂", "precursor": "MoCl₅ [molybdenum pentachloride]", "inhibitor": "benzotriazole", "co-reactant": "H₂ [hydrogen]", "series": ["Selective deposition: MoCl₅ [molybdenum pentachloride], after each inhibitor, on two surfaces. The first is bare Mo(110), and the second is amorphous SiO₂ with 4.1 OH per nm²"], "method": "Plane-wave PAW DFT, on periodic slabs. Learned potentials quenched any glass and proposed the poses and paths, and r²SCAN+rVV10 refined the lowest, so it gives the structures, bond lengths and charges. The other functionals' energies are single points on those structures, with hybrids only where the slab has a gap. A lower pose or path may exist, and only a few sorts of first reaction were searched. On a layer those were up to three sorts at what is left of the surface, and one attack on the inhibitor.", "known_errors": "Such calculations failed our test of whether they predict a measured selectivity. A kinetic rule, which we fixed beforehand, turned their energies into a call of growth on one surface, on the other, or with no selectivity. It was right for 22 of 50 published cases (44%), where always saying “no selectivity” is right for 25. Of the 25 selective cases it got 6 and had 3 backwards, and it called 9 of the other 25 selective. Where all the functionals agreed it was right for 19 of 38. On 24 further cases it got 11, as does that same guess. This tests the slabs, the energies and that rule together, and says nothing of any one energy's accuracy. The simpler comparisons of rates that are given here weren't tested themselves, and neither they nor the methods' agreement should be read as a forecast of whether or where a film grows. Each surface is one small, ideal patch, which is taken to stay as it is. A rate is that of the most reactive site that was found, however scarce, so a face with few such sites can seem as reactive as one with many. Steps, grain boundaries, dirt, later reactions, the precursor's decomposition in the gas and the growth of nuclei are left out, so a ratio of first steps' rates isn't a film's selectivity. This method's transition states missed our check against measurements: r²SCAN+rVV10 put 18 of 19, mostly of small molecules on silicon and metals, lower against the gas than experiments do, and was off by 0.38 eV on average (76% of their mean size, or 3.7 decades in a rate at 250 °C), and rev-vdW-DF2 by 0.30 eV (59%). A second check judged r²SCAN+rVV10's mean errors by pass marks that we fixed beforehand. Its measurements are mostly of small molecules, and its desorptions mostly of weakly bound ones, near 200 K. The 55 free-energy barriers to desorption from metals were 22% off, mostly too high, which passes, but is no better than guessing one value for all (rev-vdW-DF2 was 30% off, mostly too low, and misses). Without Au and Ag r²SCAN+rVV10's error is 32%, which would miss. The 31 on bare oxides and graphite were 18% off, which passes (rev-vdW-DF2 was 29% off, and misses). The 20 prefactors of desorption were 1.5 decades off, mostly too high, which only just passes, but is no better than guessing one value for all. The 16 free-energy barriers to a first reaction on metals were 26% off, mostly too low, which misses (rev-vdW-DF2 was 26% off, mostly too low, and misses). The 14 free-energy barriers to a layer's decomposition on metals were 51% off, mostly too high, which misses, and is no better than guessing one value for all (rev-vdW-DF2 was 50% off, and misses). The worst was four times too high, in a perfect layer that left its fragments no free site, and 3 more layers gave no value. The 10 chances that a precursor reacts at a collision were 4.2 decades off, too high in 8, which misses, and is no better than guessing one value for all (rev-vdW-DF2 was 4.0 decades off, too high in 8, and misses). About half of those references are our estimates from the dose that saturates a face, whereas the calculation is for its best site. The 12 chances that H₂ or CH₄ reacts at a collision with a metal were 1.6 decades off, too high in 12, which passes (rev-vdW-DF2 was 1.0 decades off, too high in 10, and passes). The 43 full layers' densities were 27% off, which misses. On metals the outcome was right for 42 of 43 molecules that react on heating, and 18 of 27 that leave whole, which misses. Another 5 of its slowest cases hadn't ended. No rate was checked for a precursor of Mo, Ru or Hf, on a native oxide, or for any precursor on a layer. The SiO₂ slab isn't in its lowest form. The values here count from the slab as it was prepared, unless they say otherwise.", "definitions": "Energies are electronic ones, in eV, with no zero-point term. A binding energy, a top and a reaction energy count from the surface and the molecule apart, and are negative where they lie lower. A reaction's top is its highest saddle, or what stands in for one, and its products may lie higher still. Its barrier is that top above the whole molecule's bound state, as it's given. No barrier was searched between that state and the gas or a path's start, so the desorption barrier is taken as the binding's size. A reaction's values are those of the site where its path was followed, and its product may lie lower at another. A table of the fastest reaction's rates takes each method's own fastest at each temperature. But on a layer each reaction's way in from the gas was followed too, and gives the top where it's the harder step. A layer's loss counts from the intact layer, with any co-reactant apart. It's that of one of the better-held molecules, so a weaker one may go sooner, and the last ones later. A method that has no value for it is given r²SCAN+rVV10's in the fates. Those and the uptakes are a freshly dosed layer's, before any co-reactant. A star marks what is bound to the surface, and ·H a molecule or ligand that has taken up a hydrogen.", "rates": {"about": "Rates are by transition-state theory, from each named method's energies on r²SCAN+rVV10's structures, with a value for each temperature. The spread is the range of the methods' logarithms. rev-vdW-DF2 and optB88-vdW are close kin, so their agreement shows little. Gases are ideal, with their translation, rigid rotation, symmetry number and spin. Calculated vibrations are r²SCAN+rVV10's harmonic ones, of the whole molecule and of the surface's light atoms that it engages. A small imaginary one counts as real, and any under 50 cm⁻¹ is raised to that. Vibrations from the clean face are r²SCAN+rVV10's harmonic ones for the same sort of state without the inhibitor, so they leave out any entropy that crowding takes. Estimated vibrations come from a rule of ours, which turns a gas's rigid motions into soft vibrations and is fitted to calculated ones, so their prefactors are only typical ones. On 919 calculated states, most of them outside that fit, it misses the free energy's thermal part by 12% on average (about 13-fold in a rate at 280 °C), and by far more with bulky ligands, so it's shifted to match a like calculated state where there is one. Every site is taken to cover 0.2 nm², to match the calculated one, to ignore its neighbours and to trap each molecule that strikes it while it's empty. Desorption follows from that by detailed balance. “At once” marks a constant over kT/h, about 10¹³ s⁻¹, where this theory fails and no spread is given. A reaction's rate is how fast an unreacted site is converted for good, if that were its only reaction. A product can fall back until its by-product leaves, or until a further step uses it up, which is assumed to take a second. Only the time that a site spends unreacted is counted, so a rate can exceed that step's. A reaction with no barrier, whose product lies below the bound molecule, is taken straight from the gas, with no wait as that molecule, so its rate is an upper limit. A layer's group that leaves as a molecule counts as lost only once it's in the gas. An H atom that splits off an arriving molecule on a metal is assumed not to return. The rate includes the wait for a molecule, so it can't exceed the collisions, and methods that all reach that limit may still differ on the barrier. Tunnelling, other conformers and a weakly bound molecule's free gliding are left out, so the spread isn't the whole error. These are single steps on an ideal face, and not rates of growth.", "celsius": [250, 400, 550], "pressures_Pa": {"precursor": 10, "inhibitor": 100, "co-reactant": 100}}, "surfaces": {"Mo(110)": {"is": "bare Mo(110)", "work_function_eV": {"r²SCAN+rVV10": 4.74}}, "SiO₂": {"is": "amorphous SiO₂ with 4.1 OH per nm²", "note": "This is one patch of 1.5 nm² of one glass, whose sites differ from each other and from other patches'. It has strained small rings, and hollows about 5 Å deep.", "slab's_band_edges_from_the_vacuum_eV": {"r²SCAN+rVV10": {"highest_filled": -8.15, "lowest_empty": -1.93}, "HSE06-D3(BJ)": {"highest_filled": -9.09, "lowest_empty": -1.75}}}}, "precursor_on_the_clean_surfaces": {"Mo(110)": {"cell": "1.12 nm², 64 atoms before the gas, 3×3 k-points and 510 eV", "doubts": ["Some of these results are doubtful; see the notes after them."], "whole_molecule": {"held_by": "4 bonds between its Mo and the face's Mo and 8 bonds between its Cl and the face's Mo", "shortest_distances_Å": {"its Mo to the face's Mo": 2.58, "its Cl to the face's Mo": 2.41}, "its_most_stretched_bond": "Mo–Cl, by 16%", "bader_charge_of_the_bound_molecule_e": -1.8, "binding_energy_eV": {"r²SCAN+rVV10": -6.78, "rev-vdW-DF2": -6.31, "optB88-vdW": -6.23, "spread": "0.55 eV (8%)"}, "vibrations": "calculated", "desorption": {"log10_prefactor_per_second_at_400_C": 17.4, "log10_rate_constant_per_second": {"r²SCAN+rVV10": [-46.6, -32.3, -23.3], "rev-vdW-DF2": [-42.0, -28.8, -20.4], "optB88-vdW": [-41.3, -28.2, -19.9], "spread": [5.3, 4.1, 3.4]}}}, "fastest_reaction_by_r²SCAN+rVV10_at_400_C": {"equation": "MoCl₅ → MoCl₄* + Cl*", "doubts": ["Some of these results are doubtful; see the notes after them."], "sort": "scission of its Mo–Cl bond", "bader_charge_of_the_gas's_atoms_at_its_end_e": -2.19, "reaction_energy_eV": {"r²SCAN+rVV10": -7.56, "rev-vdW-DF2": -6.98, "optB88-vdW": -6.85, "spread": "0.71 eV (9%)"}, "vibrations": "calculated", "notes_on_the_results": {"doubts": ["No barrier was found on the path to its product, so its rate is an upper limit."]}}, "log10_rate_of_the_fastest_reaction_per_site_per_second": {"r²SCAN+rVV10": [4.1, 4.1, 4.0], "rev-vdW-DF2": [4.1, 4.1, 4.0], "optB88-vdW": [4.1, 4.1, 4.0], "spread": [0.0, 0.0, 0.0]}, "notes_on_the_results": {"doubts": ["The search for poses also met a reacted state (MoCl₅ → MoCl₃* + Cl* + Cl*) at about -7.7 eV in r²SCAN+rVV10, below the bound molecule and every product on the surface that is given. No path to it is given, so the molecule may be held more firmly than these values and rates suggest."]}}, "SiO₂": {"cell": "1.45 nm², 101 atoms before the gas, 1×1 k-points and 540 eV", "whole_molecule": {"held_by": "1 bond between its Mo and the face's O and 1 hydrogen bond between its Cl and the face's H", "shortest_distances_Å": {"its Mo to the face's O": 2.28, "its Cl to the face's H": 2.11}, "bader_charge_of_the_bound_molecule_e": -0.04, "binding_energy_eV": {"r²SCAN+rVV10": -1.08, "rev-vdW-DF2": -0.9, "optB88-vdW": -1.18, "HSE06-D3(BJ)": -1.15, "spread": "0.28 eV (26%)"}, "vibrations": "calculated", "desorption": {"log10_prefactor_per_second_at_400_C": 17.6, "log10_rate_constant_per_second": {"r²SCAN+rVV10": [8.3, 10.4, 11.7], "rev-vdW-DF2": [10.0, 11.7, 12.8], "optB88-vdW": [7.4, 9.7, 11.1], "HSE06-D3(BJ)": [7.6, 9.9, 11.3], "spread": [2.6, 2.0, 1.7]}}}, "fastest_reaction_by_r²SCAN+rVV10_at_400_C": {"equation": "O–H* + MoCl₅ → O–MoCl₄* + HCl", "doubts": ["Some of these results are doubtful; see the notes after them."], "sort": "exchange of its Cl with the face's O–H", "lengths_at_its_top_Å": {"O–H, parting": 1.83, "H–Cl, forming": 1.31, "Mo–O, forming": 1.96}, "barrier_eV": {"r²SCAN+rVV10": 0.66, "rev-vdW-DF2": 0.6, "optB88-vdW": 0.56, "HSE06-D3(BJ)": 0.64, "spread": "0.10 eV (15%)"}, "top_eV": {"r²SCAN+rVV10": -0.41, "rev-vdW-DF2": -0.31, "optB88-vdW": -0.62, "HSE06-D3(BJ)": -0.51, "spread": "0.31 eV (76%)"}, "reaction_energy_with_the_by_product_in_the_gas_eV": {"r²SCAN+rVV10": -0.2, "rev-vdW-DF2": -0.15, "optB88-vdW": -0.4, "HSE06-D3(BJ)": -0.35, "spread": "0.25 eV (125%)"}, "the_same_with_the_product_settled_to_a_lower_form_which_the_rates_do_not_use_eV": {"r²SCAN+rVV10": -0.67, "rev-vdW-DF2": -0.5, "optB88-vdW": -0.65, "HSE06-D3(BJ)": -0.72, "spread": "0.22 eV (33%)"}, "desorption_barrier_of_the_by_product_eV": {"r²SCAN+rVV10": 0.34, "rev-vdW-DF2": 0.31, "optB88-vdW": 0.4, "HSE06-D3(BJ)": 0.37, "spread": "0.09 eV (26%)"}, "vibrations": "calculated", "log10_prefactor_per_second_at_400_C": 13.3, "notes_on_the_results": {"doubts": ["Another proposed path, which might be lower, came to nothing in DFT."]}}, "log10_rate_of_the_fastest_reaction_per_site_per_second": {"r²SCAN+rVV10": [3.1, 2.3, 1.8], "rev-vdW-DF2": [2.2, 1.6, 1.2], "optB88-vdW": [4.1, 3.7, 3.1], "HSE06-D3(BJ)": [3.8, 3.0, 2.4], "spread": [1.9, 2.1, 1.9]}, "other_reactions": [{"equation": "MoCl₅ → MoCl₄* + Cl*", "no_result": "DFT followed it, but its top, its product or its rate was unsound, so its values are left out. As calculated it wasn't clearly faster than those that are given, though it might be."}]}}, "inhibitor_on_the_clean_surfaces": {"Mo(110)": {"cell": "1.12 nm², 64 atoms before the gas, 3×3 k-points and 510 eV", "whole_molecule": {"held_by": "9 bonds between its C and the face's Mo and 4 bonds between its N and the face's Mo", "shortest_distances_Å": {"its C to the face's Mo": 2.19, "its N to the face's Mo": 2.18}, "its_most_stretched_bond": "N–N, by 11%", "bader_charge_of_the_bound_molecule_e": -1.73, "binding_energy_eV": {"r²SCAN+rVV10": -4.09, "rev-vdW-DF2": -3.72, "optB88-vdW": -3.49, "spread": "0.60 eV (15%)"}, "vibrations": "calculated", "desorption": {"log10_prefactor_per_second_at_400_C": 19.1, "log10_rate_constant_per_second": {"r²SCAN+rVV10": [-20.4, -11.6, -6.0], "rev-vdW-DF2": [-16.8, -8.8, -3.7], "optB88-vdW": [-14.6, -7.1, -2.4], "spread": [5.8, 4.5, 3.6]}}}, "fastest_reaction_by_r²SCAN+rVV10_at_400_C": {"equation": "benzotriazole → C₆H₄N₃* + H*, by C–H scission", "doubts": ["Some of these results are doubtful; see the notes after them."], "sort": "scission of one of its C–H bonds", "lengths_at_its_top_Å": {"C–H, parting": 1.59}, "bader_charge_of_the_gas's_atoms_at_its_end_e": -2.37, "barrier_eV": {"r²SCAN+rVV10": 0.76, "rev-vdW-DF2": 0.72, "optB88-vdW": 0.77, "spread": "0.05 eV (7%)"}, "top_eV": {"r²SCAN+rVV10": -3.33, "rev-vdW-DF2": -3.0, "optB88-vdW": -2.72, "spread": "0.61 eV (18%)"}, "vibrations": "calculated and estimated", "log10_prefactor_per_second_at_400_C": 13.3, "notes_on_the_results": {"doubts": ["By r²SCAN+rVV10 at 400 °C its H could return within a second, so its rate holds only if that H is carried off."]}}, "log10_rate_of_the_fastest_reaction_per_site_per_second": {"r²SCAN+rVV10": [5.3, 5.3, 5.2], "rev-vdW-DF2": [5.3, 5.3, 5.2], "optB88-vdW": [5.3, 5.3, 5.2], "spread": [0.0, 0.0, 0.0]}, "other_reactions": [{"equation": "benzotriazole → C₆H₅N₃*, with its ring open"}, {"equation": "benzotriazole → C₆H₄N₃* + H*, by N–H scission", "doubts": ["Some of these results are doubtful; see the notes after them."], "r²SCAN+rVV10": {"top_eV": -3.1}, "notes_on_the_results": {"doubts": ["Its reaction energy is that of a lower form of the product, to which no way was calculated."]}}]}, "SiO₂": {"cell": "1.45 nm², 101 atoms before the gas, 1×1 k-points and 540 eV", "whole_molecule": {"held_by": "2 hydrogen bonds between its N and the face's H", "shortest_distances_Å": {"its N to the face's H": 1.7}, "bader_charge_of_the_bound_molecule_e": 0.1, "binding_energy_eV": {"r²SCAN+rVV10": -1.44, "rev-vdW-DF2": -1.39, "optB88-vdW": -1.66, "HSE06-D3(BJ)": -1.55, "ωB97M-V": -1.43, "spread": "0.27 eV (19%)"}, "vibrations": "calculated", "desorption": {"log10_prefactor_per_second_at_400_C": 18.5, "log10_rate_constant_per_second": {"r²SCAN+rVV10": [5.8, 8.7, 10.4], "rev-vdW-DF2": [6.4, 9.1, 10.8], "optB88-vdW": [3.7, 7.0, 9.1], "HSE06-D3(BJ)": [4.8, 7.8, 9.8], "ωB97M-V": [5.9, 8.8, 10.5], "spread": [2.7, 2.1, 1.7]}}}, "fastest_reaction_by_r²SCAN+rVV10_at_400_C": {"equation": "OH* + benzotriazole → C₆H₄N₃* + H₂O", "sort": "condensation of its N–H with the face's O–H group", "lengths_at_its_top_Å": {"N–H, parting": 1.22, "Si–O, parting": 1.82, "H–O, forming": 1.28, "Si–N, forming": 1.91}, "barrier_eV": {"r²SCAN+rVV10": 1.35, "rev-vdW-DF2": 1.3, "optB88-vdW": 1.41, "HSE06-D3(BJ)": 1.45, "ωB97M-V": 1.49, "spread": "0.19 eV (14%)"}, "top_eV": {"r²SCAN+rVV10": -0.09, "rev-vdW-DF2": -0.09, "optB88-vdW": -0.25, "HSE06-D3(BJ)": -0.1, "ωB97M-V": 0.06, "spread": "0.31 eV"}, "reaction_energy_with_the_by_product_in_the_gas_eV": {"r²SCAN+rVV10": 0.19, "rev-vdW-DF2": 0.13, "optB88-vdW": -0.02, "HSE06-D3(BJ)": 0.1, "ωB97M-V": 0.19, "spread": "0.21 eV (111%)"}, "desorption_barrier_of_the_by_product_eV": {"r²SCAN+rVV10": 0.6, "rev-vdW-DF2": 0.55, "optB88-vdW": 0.6, "HSE06-D3(BJ)": 0.57, "ωB97M-V": 0.56, "spread": "0.05 eV (8%)"}, "vibrations": "calculated", "log10_prefactor_per_second_at_400_C": 12.7}, "log10_rate_of_the_fastest_reaction_per_site_per_second": {"r²SCAN+rVV10": [-0.2, -0.2, -0.3], "rev-vdW-DF2": [-0.1, -0.3, -0.3], "optB88-vdW": [-0.2, 0.9, 0.7], "HSE06-D3(BJ)": [-0.7, -0.2, -0.3], "ωB97M-V": [-1.6, -1.4, -1.3], "spread": [1.5, 2.3, 2.0]}, "other_reactions": [{"equation": "benzotriazole → C₆H₄N₃* + H*, by N–H scission, opening one of the face's Si–O bonds", "notes_on_the_results": {"doubts": ["At 400 °C its product mostly falls back."]}}]}}, "inhibitor_layers": {"Mo(110)": {"form": "a layer of C₆H₅N₃ from benzotriazole, held by N–Mo and C–Mo bonds (benzotriazole → C₆H₅N₃*)", "molecules_in_the_cell": 3, "molecules_per_nm2": 2.0, "height_Å": 2.8, "bonds_to_the_face": {"C–Mo": {"for_each_molecule": 8.0, "mean_Å": 2.45}, "N–Mo": {"for_each_molecule": 6.3, "mean_Å": 2.16}}, "share_of_the_face_hidden_from_above": 0.85, "widest_opening_from_above_Å": 1.9, "widest_opening_with_one_missing_Å": 7.2, "energy_of_adding_the_first_eV": {"r²SCAN+rVV10": -6.18, "rev-vdW-DF2": -5.77, "optB88-vdW": -5.56, "spread": "0.62 eV (10%)"}}, "SiO₂": {"form": "a layer of C₆H₄N₃ from benzotriazole, held by N–Si bonds, in place of some of the face's OH (benzotriazole + OH* → C₆H₄N₃* + H₂O)", "molecules_in_the_cell": 3, "molecules_per_nm2": 2.1, "height_Å": 3.6, "bonds_to_the_face": {"N–Si": {"for_each_molecule": 1.0, "mean_Å": 1.79}}, "hydrogen_bonds": {"the face's O–H to its N": {"for_each_molecule": 1.0, "mean_Å": 1.79}}, "share_of_the_face_hidden_from_above": 0.64, "widest_opening_from_above_Å": 4.7, "widest_opening_with_one_missing_Å": 5.4, "face's_protons_left_in_the_cell": {"O–H": 3}, "energy_of_adding_the_first_eV": {"r²SCAN+rVV10": 0.12, "rev-vdW-DF2": 0.11, "optB88-vdW": -0.05, "HSE06-D3(BJ)": 0.04, "ωB97M-V": 0.16, "spread": "0.21 eV (175%)"}, "loss_by_heat": {"equation": "C₆H₄N₃* + H* → benzotriazole", "doubts": ["Some of these results are doubtful; see the notes after them."], "top_eV": {"r²SCAN+rVV10": 1.81, "rev-vdW-DF2": 1.76, "optB88-vdW": 1.8, "HSE06-D3(BJ)": 1.97, "ωB97M-V": 1.84, "spread": "0.21 eV (12%)"}, "reaction_energy_with_the_by_product_in_the_gas_eV": {"r²SCAN+rVV10": 2.76, "rev-vdW-DF2": 2.63, "optB88-vdW": 2.88, "HSE06-D3(BJ)": 2.94, "ωB97M-V": 2.63, "spread": "0.31 eV (11%)"}, "vibrations": "calculated", "log10_rate_per_molecule_per_second": {"r²SCAN+rVV10": [-7.5, -1.9, 1.6], "rev-vdW-DF2": [-6.3, -0.9, 2.3], "optB88-vdW": [-8.6, -2.7, 1.0], "HSE06-D3(BJ)": [-9.3, -3.2, 0.5], "ωB97M-V": [-6.3, -1.0, 2.0], "spread": [3.0, 2.3, 1.8]}, "notes_on_the_results": {"doubts": ["One of its bonds parts where no saddle was located, so its saddle is that of another stage.", "The layer is crowded, in that its weakest molecule gains 0.4 eV less than a lone one in r²SCAN+rVV10. Any one molecule's loss can relieve that, so a fast loss may only thin the layer."]}}, "loss_by_H₂": {"equation": "C₆H₄N₃* + H₂ → benzotriazole + H*", "doubts": ["Some of these results are doubtful; see the notes after them."], "top_eV": {"r²SCAN+rVV10": 1.48, "rev-vdW-DF2": 1.49, "optB88-vdW": 1.57, "HSE06-D3(BJ)": 1.46, "ωB97M-V": 1.64, "spread": "0.18 eV (12%)"}, "reaction_energy_with_the_by_product_in_the_gas_eV": {"r²SCAN+rVV10": 1.02, "rev-vdW-DF2": 0.92, "optB88-vdW": 1.16, "HSE06-D3(BJ)": 0.94, "ωB97M-V": 0.97, "spread": "0.24 eV (24%)"}, "vibrations": "calculated", "log10_rate_per_molecule_per_second": {"r²SCAN+rVV10": [-11.5, -8.2, -6.1], "rev-vdW-DF2": [-11.7, -8.3, -6.2], "optB88-vdW": [-12.4, -8.9, -6.6], "HSE06-D3(BJ)": [-11.4, -8.1, -6.0], "ωB97M-V": [-13.1, -9.4, -7.1], "spread": [1.7, 1.3, 1.1]}, "notes_on_the_results": {"doubts": ["The layer is crowded, in that its weakest molecule gains 0.4 eV less than a lone one in r²SCAN+rVV10. Any one molecule's loss can relieve that, so a fast loss may only thin the layer."]}}, "notes_on_the_results": {"doubts": ["At 200 °C, with the inhibitor at 100 Pa and what it gives off at 0.1 Pa, this layer's free energy is about 0.7 eV a cell above that of the clean face, by r²SCAN+rVV10 and a lone molecule's thermal terms. So it would fill only with more of the inhibitor, or less of that gas."]}}}, "precursor_on_a_full_layer": {"Mo(110)": {"cell": "1.54 nm², with 130 atoms in the slab and its layer, 2×2 k-points and a cutoff of 510 eV", "doubts": ["Some of these results are doubtful; see the notes after them."], "not_searched": ["No further reaction was searched, since in the learned potential the precursor reacts freely with the face itself."], "whole_molecule": {"held_by": "bonding of its Mo to an inhibitor's N, bonding of its Cl to the face's Mo and hydrogen bonding of its Cl to an inhibitor's H", "shortest_distances_Å": {"its Cl to the face's Mo": 2.52, "its Mo to an inhibitor's N": 2.18}, "height_of_its_Mo_above_the_undisturbed_layer's_highest_heavy_atom_Å": 1.4, "bader_charge_of_the_bound_molecule_e": -1.24, "binding_energy_eV": {"r²SCAN+rVV10": -3.9, "rev-vdW-DF2": -3.14, "optB88-vdW": -3.28, "spread": "0.76 eV (19%)"}, "vibrations": "estimated", "desorption": {"log10_prefactor_per_second_at_400_C": 18.1, "log10_rate_constant_per_second": {"r²SCAN+rVV10": [-18.2, -10.1, -5.0], "rev-vdW-DF2": [-10.9, -4.4, -0.3], "optB88-vdW": [-12.3, -5.5, -1.2], "spread": [7.3, 5.7, 4.7]}}}, "fastest_reaction_by_r²SCAN+rVV10_at_400_C": {"equation": "MoCl₅ → MoCl₄* + Cl*", "doubts": ["Some of these results are doubtful; see the notes after them."], "sort": "scission of its Mo–Cl bond", "reaction_energy_eV": {"r²SCAN+rVV10": -4.53, "rev-vdW-DF2": -4.14, "optB88-vdW": -4.55, "spread": "0.41 eV (9%)"}, "vibrations": "from the clean face and estimated", "notes_on_the_results": {"doubts": ["No barrier was found on the path to its product, so its rate is an upper limit.", "That nothing hinders its way from the gas is the learned potential's finding alone.", "The search moved inhibitors by up to 3.8 Å across the face, and the energies include that. No barrier to those moves was calculated, so the layer may block more than this shows."]}}, "log10_rate_of_the_fastest_reaction_per_site_per_second": {"r²SCAN+rVV10": [4.1, 4.1, 4.0], "rev-vdW-DF2": [4.1, 4.1, 4.0], "optB88-vdW": [4.1, 4.1, 4.0], "spread": [0.0, 0.0, 0.0]}, "other_reactions": [{"equation": "MoCl₅ → its products* (Mo–Cl parted)", "doubts": ["Some of these results are doubtful; see the notes after them."], "r²SCAN+rVV10": {"reaction_energy_eV": -2.96}, "notes_on_the_results": {"doubts": ["No barrier was found.", "At 400 °C its product mostly falls back.", "That nothing hinders its way from the gas is the learned potential's finding alone."]}}], "notes_on_the_results": {"doubts": ["The search moved inhibitors by up to 1.6 Å across the face, and the energies include that. No barrier to those moves was calculated, so the layer may block more than this shows."]}}, "SiO₂": {"note": "These take the layer as given, though r²SCAN+rVV10 doesn't show it to stay at 550 °C.", "cell": "1.45 nm², with 134 atoms in the slab and its layer, 1×1 k-points and a cutoff of 540 eV", "not_searched": ["The clean face's reaction MoCl₅ → MoCl₄* + Cl* wasn't searched here."], "whole_molecule": {"held_by": "bonding of its Mo to the face's O", "shortest_distances_Å": {"its Mo to the face's O": 2.23}, "height_of_its_Mo_above_the_undisturbed_layer's_highest_heavy_atom_Å": -1.3, "bader_charge_of_the_bound_molecule_e": -0.12, "binding_energy_eV": {"r²SCAN+rVV10": -0.97, "rev-vdW-DF2": -0.78, "optB88-vdW": -1.05, "HSE06-D3(BJ)": -1.04, "spread": "0.27 eV (28%)"}, "vibrations": "estimated", "desorption": {"log10_prefactor_per_second_at_400_C": 17.8, "log10_rate_constant_per_second": {"r²SCAN+rVV10": [8.3, 10.5, 11.8], "rev-vdW-DF2": [10.1, 11.9, 12.9], "optB88-vdW": [7.5, 9.8, 11.2], "HSE06-D3(BJ)": [7.6, 9.9, 11.3], "spread": [2.6, 2.1, 1.7]}}}, "fastest_reaction_by_r²SCAN+rVV10_at_400_C": {"equation": "O–H* + MoCl₅ → O–MoCl₄* + HCl", "sort": "exchange of its Cl with the face's O–H", "lengths_at_its_top_Å": {"O–H, parting": 1.3, "H–Cl, forming": 1.5, "Mo–O, forming": 2.04}, "barrier_eV": {"r²SCAN+rVV10": 0.94, "rev-vdW-DF2": 0.91, "optB88-vdW": 0.93, "HSE06-D3(BJ)": 1.06, "spread": "0.15 eV (16%)"}, "reaction_energy_with_the_by_product_in_the_gas_eV": {"r²SCAN+rVV10": -0.23, "rev-vdW-DF2": -0.08, "optB88-vdW": -0.32, "HSE06-D3(BJ)": -0.37, "spread": "0.29 eV (126%)"}, "desorption_barrier_of_the_by_product_eV": "The products lie under 0.1 eV higher apart than where the path ended, which may be a strained state.", "vibrations": "calculated and from the clean face and estimated", "log10_prefactor_per_second_at_400_C": 13.2}, "log10_rate_of_the_fastest_reaction_per_site_per_second": {"r²SCAN+rVV10": [-0.1, -0.2, -0.3], "rev-vdW-DF2": [-1.5, -1.4, -1.2], "optB88-vdW": [0.9, 0.5, 0.3], "HSE06-D3(BJ)": [-0.5, -0.6, -0.6], "spread": [2.4, 1.9, 1.5]}}}, "precursor_on_a_layer_with_one_molecule_missing": {"Mo(110)": {"cell": "1.54 nm², with 116 atoms in the slab and its layer, 2×2 k-points and a cutoff of 510 eV", "not_searched": ["No further reaction was searched, since in the learned potential the precursor reacts freely with the face itself."], "whole_molecule": "No adsorbed state in which it stays whole is given.", "fastest_reaction_by_r²SCAN+rVV10_at_400_C": {"equation": "MoCl₅ → MoCl₄* + Cl*, where the product has changes beyond this equation (1 more Cl parted from the Mo)", "doubts": ["Some of these results are doubtful; see the notes after them."], "sort": "scission of its Mo–Cl bond", "reaction_energy_eV": {"r²SCAN+rVV10": -7.27, "rev-vdW-DF2": -6.74, "optB88-vdW": -6.61, "spread": "0.66 eV (9%)"}, "vibrations": "from the clean face", "notes_on_the_results": {"doubts": ["No barrier was found on the path to its product, so its rate is an upper limit.", "That nothing hinders its way from the gas is the learned potential's finding alone.", "Other bonds changed too, or an inhibitor was pushed up, and the energies include that."]}}, "log10_rate_of_the_fastest_reaction_per_site_per_second": {"r²SCAN+rVV10": [4.1, 4.1, 4.0], "rev-vdW-DF2": [4.1, 4.1, 4.0], "optB88-vdW": [4.1, 4.1, 4.0], "spread": [0.0, 0.0, 0.0]}, "other_reactions": [{"equation": "MoCl₅ → its products* (Mo–Cl parted)", "doubts": ["Some of these results are doubtful; see the notes after them."], "r²SCAN+rVV10": {"reaction_energy_eV": -7.44}, "notes_on_the_results": {"doubts": ["No barrier was found.", "That nothing hinders its way from the gas is the learned potential's finding alone."]}}], "notes_on_the_results": {"doubts": ["No sound bound state of the whole precursor was found, but a pose reacted as DFT relaxed it."]}}, "SiO₂": {"note": "These take the layer as given, though r²SCAN+rVV10 doesn't show it to stay at 550 °C.", "cell": "1.45 nm², with 123 atoms in the slab and its layer, 1×1 k-points and a cutoff of 540 eV", "not_searched": ["The clean face's reaction MoCl₅ → MoCl₄* + Cl* wasn't searched here."], "whole_molecule": {"held_by": "bonding of its Mo to the face's O and hydrogen bonding of its Cl to the face's H", "shortest_distances_Å": {"its Cl to the face's H": 2.34, "its Mo to the face's O": 2.29}, "height_of_its_Mo_above_the_undisturbed_layer's_highest_heavy_atom_Å": 0.0, "bader_charge_of_the_bound_molecule_e": -0.08, "binding_energy_eV": {"r²SCAN+rVV10": -0.99, "rev-vdW-DF2": -0.84, "optB88-vdW": -1.09, "HSE06-D3(BJ)": -1.01, "spread": "0.25 eV (25%)"}, "vibrations": "estimated", "desorption": {"log10_prefactor_per_second_at_400_C": 17.9, "log10_rate_constant_per_second": {"r²SCAN+rVV10": [8.3, 10.5, 11.8], "rev-vdW-DF2": [9.8, 11.7, 12.8], "optB88-vdW": [7.4, 9.8, 11.2], "HSE06-D3(BJ)": [8.2, 10.4, 11.7], "spread": [2.4, 1.9, 1.6]}}}, "fastest_reaction_by_r²SCAN+rVV10_at_400_C": {"equation": "O–H* + MoCl₅ → O–MoCl₄* + HCl", "sort": "exchange of its Cl with the face's O–H", "lengths_at_its_top_Å": {"O–H, parting": 1.33, "H–Cl, forming": 1.47, "Mo–O, forming": 2.04}, "barrier_eV": {"r²SCAN+rVV10": 0.83, "rev-vdW-DF2": 0.74, "optB88-vdW": 0.79, "HSE06-D3(BJ)": 0.84, "spread": "0.10 eV (12%)"}, "top_eV": {"r²SCAN+rVV10": -0.16, "rev-vdW-DF2": -0.09, "optB88-vdW": -0.3, "HSE06-D3(BJ)": -0.17, "spread": "0.21 eV (131%)"}, "reaction_energy_with_the_by_product_in_the_gas_eV": {"r²SCAN+rVV10": 0.06, "rev-vdW-DF2": 0.1, "optB88-vdW": -0.09, "HSE06-D3(BJ)": -0.09, "spread": "0.19 eV"}, "desorption_barrier_of_the_by_product_eV": {"r²SCAN+rVV10": 0.31, "rev-vdW-DF2": 0.26, "optB88-vdW": 0.3, "HSE06-D3(BJ)": 0.21, "spread": "0.10 eV (32%)"}, "vibrations": "calculated and from the clean face and estimated", "log10_prefactor_per_second_at_400_C": 13.2, "notes_on_the_results": {"doubts": ["The search met a form of the layer that lies 0.20 eV below the one that it was given, and its energies count from that."]}}, "log10_rate_of_the_fastest_reaction_per_site_per_second": {"r²SCAN+rVV10": [0.9, 0.5, 0.3], "rev-vdW-DF2": [0.3, 0.0, -0.1], "optB88-vdW": [2.3, 1.5, 1.1], "HSE06-D3(BJ)": [1.1, 0.6, 0.4], "spread": [2.0, 1.5, 1.2]}, "notes_on_the_results": {"doubts": ["The search met a form of the layer that lies 0.20 eV below the one that it was given, and its energies count from that."]}}}, "comparison": {"about": "These are calculated steps on ideal slabs, and no forecast of whether or where a film grows, even where the methods agree. A rule that we built on such steps called 22 of 50 published cases of selective deposition rightly (44%), where always saying “no selectivity” gets 25. What follows comes from the same states as the rates above. The precursor's uptake is how often an empty site gains it for at least a second. Where the bound molecule stays that long, every collision is assumed to count, less any that a calculated saddle before that state turns back. Otherwise it's the collisions times the chance of its likeliest reaction that leaves its central atom there. It has a range where a product can fall back or carry that atom off, or where the whole molecule, if it ignored its neighbours, would fill most sites but leaves within a second, as the further step that uses that state up takes a second or no time. Where r²SCAN+rVV10 has a by-product leave within that second, its calculated exit is the further step, and gives no range. By our own criterion the inhibitor stays where a lone molecule takes the layer's form within 100 s at 100 Pa, and then can't return to the gas within a second. A form that loses an H to a metal, or an acidic one to a bare metallic nitride's N or a metal's adsorbed O (whose hop to the metal is assumed), stays instead unless it's over 0.2 eV uphill in free energy, with that H adsorbed or gone as H₂ at 0.1 Pa, and always where we lack the H's energy. The layer is then taken to be complete, unless heat removes one of its molecules, or takes one over the top of a scission on a metal (other than a β hydrogen's), within a second, which may only thin it, and the precursor then has no rate. Nor has it where a form that wouldn't last crosses such a top, or loses one of two fragments other than H, sooner than it returns to the gas. Otherwise, where no form stays the surface is taken to be clean, though a few molecules may still break there, and where only another form does, whose layer wasn't calculated, the precursor has no rate. A layer is full by our own cut-off on what a further molecule gains, and a missing molecule's site is as it was before the inhibitor came. Further bonds, cross-links and reactions of a molecule's leftover ligands are left out, and only a few sorts of loss were searched. A form that has given off a by-product is assumed not to return, though on a hydroxylated oxide it might, by taking a neighbouring OH's proton.", "the_inhibitor's_fate": {"Mo(110)": {"note": "These leave out its decomposition, which has no calculated rate.", "r²SCAN+rVV10": ["stays unless it decomposes", "stays unless it decomposes", "stays unless it decomposes"], "rev-vdW-DF2": ["stays unless it decomposes", "stays unless it decomposes", "stays unless it decomposes"], "optB88-vdW": ["stays unless it decomposes", "stays unless it decomposes", "stays unless it decomposes"]}, "SiO₂": {"r²SCAN+rVV10": ["stays only if its by-product can't return", "stays only if its by-product can't return", "thins or decomposes"], "rev-vdW-DF2": ["stays only if its by-product can't return", "stays only if its by-product can't return", "thins or decomposes"], "optB88-vdW": ["stays but may not fill its layer", "stays but may not fill its layer", "thins or decomposes"], "HSE06-D3(BJ)": ["stays but may not fill its layer", "stays but may not fill its layer", "thins or decomposes"], "ωB97M-V": ["stays only if its by-product can't return", "stays only if its by-product can't return", "thins or decomposes"]}}, "log10_of_the_precursor's_uptake_on_Mo(110)_over_that_on_SiO₂": {"without the inhibitor": {"r²SCAN+rVV10": [1.0, 1.8, 2.2], "rev-vdW-DF2": [2.0, 2.5, 2.8], "optB88-vdW": [0.0, 0.4, 1.0], "spread": [2.0, 2.1, 1.8]}}, "at_400_C": {"the inhibitor": "By r²SCAN+rVV10, on Mo(110) the inhibitor stays unless it decomposes, and on SiO₂ it stays only if its by-product can't return. On Mo(110) one more molecule would still lower the free energy, by about 1.0 eV, so a real layer is probably denser, and may block better. On Mo(110) no rate is given for the layer's loss by heat or H₂. On SiO₂ heat removes a better-held molecule of the layer in very roughly 10^2 s (C₆H₄N₃* + H* → benzotriazole, +2.8 eV), which may only thin it, as it's crowded. What that leaves can differ from the calculated gap. On SiO₂ the full layer's free energy is about 0.6 eV a cell above that of the clean face, with its by-product at 0.1 Pa, so it may not fill. The film's own surface is like Mo(110), so in this model further doses of the inhibitor would fare on the film as they do there.", "without the inhibitor": "By r²SCAN+rVV10, on Mo(110) the precursor binds by 6.8 eV and stays, and is assumed to be taken up at every collision, which is an upper limit, as any barrier on its way in is left out. On SiO₂ the precursor is taken up by reacting (O–H* + MoCl₅ → O–MoCl₄* + HCl), at about 10^2 s⁻¹. On SiO₂ that reaction may have an easier way than the one that is given, so the rate may be too low. Its calculated uptake is at least tenfold faster on Mo(110) by r²SCAN+rVV10 and rev-vdW-DF2, but within tenfold on the two by optB88-vdW. It's over 1 s⁻¹ on both by all 3 methods."}}}